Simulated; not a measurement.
{"series": "Zr(MeCp)2(CH3)* (MeCp is methylcyclopentadienyl, C6H7), on the clean faces of conductors", "what_changes": "the face", "about": "These values are gathered from the members' own records, and the series may have further members that aren't given here. A pair of members is compared in the methods that have both. The methods disagree on it if two put it in opposite orders, each by more than any stated margin, and it's otherwise too close to tell if one is within that margin. Signs are counted likewise. A percentage is null where the mean size is within the margin. Agreement between methods doesn't show that they're right.", "quantities": [{"quantity": "the energy of Zr(solid) + 13 CH4(g) → Zr(MeCp)2(CH3)* + 17.5 H2(g), in eV", "methods_and_checks": ["Plane-wave PAW DFT. rev-vdW-DF2 made the structures and vibrations, from starts that learned potentials proposed, and r²SCAN+rVV10, optB88-vdW and RPBE are single points on those structures. optB88-vdW is close kin to rev-vdW-DF2, so their agreement shows little, and RPBE has no dispersion, so it binds large fragments too weakly. A star marks what is adsorbed. Each fragment is alone in its cell on a clean face, where a film that grows is crowded and rough. Energies are electronic, with no zero-point energy unless they say so. Against 9 binding energies of H, O and small molecules on Ru, Rh and Ir, derived from measurements, the mean absolute error was 0.33 eV (29% of the mean size) in rev-vdW-DF2, 0.49 (43%) in r²SCAN+rVV10, 0.33 (29%) in optB88-vdW and 0.29 (25%) in RPBE. In rev-vdW-DF2, all of them were too strong. RPBE's error is mostly that of NH₃ and two alkanes, which it binds too weakly or not at all. In rev-vdW-DF2, 7 differences between them of over 0.2 eV (0.61 on average) were 25% off, and 100% had the right sign. So rev-vdW-DF2 missed our pass mark (0.2 eV and 25%, with differences under 50% off and 85% right in sign). Trends between faces are barely tested. No measured case had a halogen, a precursor or a large ligand, or was on Mo or a compound. In all 26 whole reactions that were checked against tabulated enthalpies (of metal halides, carbonyls and RuO₄), all four methods put the way from the gaseous precursor to the film too far uphill, by a mean 1.6 to 1.9 eV a molecule (47% to 57% of the mean size). Their spread doesn't show this error, and how it's shared among the steps is unknown."], "members": [{"member": "D0₂₃-ZrAl₃(110)", "note": "In DFT 1 of its 4 starts didn't stay whole, and the lowest of those became Zr(MeCp)2* + CH3*, so this minimum may be a high and short-lived one, whose energy is no guide to how strongly the face binds it.", "rev-vdW-DF2": 9.9, "r²SCAN+rVV10": 11.31, "optB88-vdW": 9.7, "RPBE": 13.25}, {"member": "ZrSi₂(021)", "rev-vdW-DF2": 9.67, "r²SCAN+rVV10": 10.94, "optB88-vdW": 9.54, "RPBE": 13.5}], "agreement": {"margin": 0.05, "all methods but RPBE": {"on_each_member's_sign": {"agree": 2, "disagree": 0}, "on_each_pair's_order": {"agree": 1, "disagree": 0}}, "all methods": {"on_each_member's_sign": {"agree": 2, "disagree": 0}, "on_each_pair's_order": {"agree": 0, "disagree": 1}}, "r²SCAN+rVV10 against rev-vdW-DF2": {"on_each_member's_sign": {"agree": 2, "disagree": 0}, "on_each_pair's_order": {"agree": 1, "disagree": 0}, "mean_difference": 1.34, "mean_absolute_difference_as_percent_of_the_mean_size": 13.7, "mean_absolute_difference_in_changes_between_members_as_percent_of_their_mean_size": 60.9}, "optB88-vdW against rev-vdW-DF2": {"on_each_member's_sign": {"agree": 2, "disagree": 0}, "on_each_pair's_order": {"agree": 1, "disagree": 0}, "mean_difference": -0.165, "mean_absolute_difference_as_percent_of_the_mean_size": 1.7, "mean_absolute_difference_in_changes_between_members_as_percent_of_their_mean_size": 30.4}, "RPBE against rev-vdW-DF2": {"on_each_member's_sign": {"agree": 2, "disagree": 0}, "on_each_pair's_order": {"agree": 0, "disagree": 1}, "mean_difference": 3.59, "mean_absolute_difference_as_percent_of_the_mean_size": 36.7, "mean_absolute_difference_in_changes_between_members_as_percent_of_their_mean_size": 208.7}}}]}